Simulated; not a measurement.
{"material": "amorphous C₈₅B₁₅ at 3.274 g/cm³", "nominal_atomic_percent": {"B": 15.0, "C": 85.0}, "how_its_cells_were_made": "Learned potentials (NEPs) cooled 6 melts of about 100 atoms (starting temperature 5600 to 6400 K) at 12 to 56 K/ps, at the stated density. Of several coolings of each, the amorphous one of lowest energy was annealed by the learned potential PET-MAD. The amorphous ones were 6 from NEP89. VASP, in r²SCAN+rVV10 without spin, then relaxed each glass's atoms at 0 K. Springs hindered gas molecules from forming while it was hot. The density is an input. So fast a quench leaves far more dangling bonds than a real film has, and the composition may really crystallise or unmix.", "cell": "Number 3 of 6. One cell's values scatter about the glass's.", "atoms_in_the_cell": {"B": 16, "C": 88}, "structure": {"method": "A learned potential's quench, last relaxed in r²SCAN+rVV10 by our DFT code.", "cubic_cell_side_angstrom": 8.544, "positions_angstrom": {"B": [[8.04, 2.25, 1.8], [2.7, 3.94, 3.64], [0.75, 7.45, 1.89], [4.53, 7.61, 6.26], [5.62, 5.76, 4.88], [6.06, 5.66, 8.12], [5.24, 1.89, 8.52], [5.29, 1.49, 5.47], [6.8, 3.78, 4.39], [3.3, 0.6, 2.18], [1.82, 8.15, 5.04], [1.55, 4.31, 6.76], [5.89, 2.16, 2.22], [0.92, 0.28, 3.35], [2.34, 0.93, 6.44], [8.13, 4.91, 8.14]], "C": [[4.3, 3.73, 5.25], [4.6, 5.55, 0.05], [4.66, 8.52, 2.53], [5.82, 7.14, 4.37], [3.83, 4.57, 7.6], [6.93, 3.09, 1.42], [7.44, 2.2, 7.56], [8.32, 0.98, 1.02], [1.62, 2.45, 1.38], [3.0, 1.98, 1.65], [0.43, 4.27, 5.46], [6.98, 0.82, 7.34], [0.27, 8.02, 4.77], [4.71, 3.68, 6.66], [4.26, 5.16, 4.86], [3.11, 7.29, 3.59], [4.27, 0.26, 5.15], [6.75, 7.72, 8.47], [2.0, 7.86, 1.14], [4.54, 7.97, 3.98], [3.04, 0.44, 7.72], [4.7, 4.36, 2.5], [7.89, 0.09, 8.36], [8.01, 0.53, 5.22], [2.64, 1.91, 4.2], [3.93, 4.75, 1.2], [6.71, 6.56, 0.84], [4.14, 6.97, 0.33], [0.3, 6.02, 2.0], [1.37, 5.97, 4.48], [6.53, 2.91, 0.01], [5.92, 6.51, 2.06], [4.61, 7.12, 1.84], [3.37, 2.53, 2.98], [3.27, 3.83, 0.27], [6.77, 6.81, 7.16], [6.75, 7.13, 3.18], [0.04, 6.51, 4.58], [8.01, 3.09, 5.26], [1.0, 1.53, 0.4], [2.79, 5.42, 6.9], [2.45, 6.78, 4.88], [1.18, 4.04, 2.97], [7.89, 6.08, 3.29], [4.81, 2.92, 3.01], [2.9, 3.12, 5.04], [6.72, 0.43, 5.89], [0.75, 2.66, 2.66], [1.71, 3.82, 0.68], [7.09, 4.47, 1.79], [0.76, 3.84, 8.07], [5.36, 2.91, 4.45], [3.53, 6.28, 2.69], [8.14, 6.12, 7.03], [2.06, 3.08, 6.15], [5.67, 0.29, 8.21], [6.2, 4.03, 6.55], [0.83, 6.87, 7.44], [5.93, 5.08, 2.42], [2.26, 8.21, 2.75], [3.76, 2.45, 0.47], [2.08, 6.32, 7.77], [1.13, 1.76, 3.84], [1.2, 4.58, 4.24], [1.17, 1.95, 6.44], [6.64, 4.24, 7.91], [3.49, 6.18, 5.75], [8.06, 5.5, 5.69], [4.67, 2.2, 6.86], [7.15, 4.74, 3.21], [2.66, 6.71, 0.53], [5.96, 0.67, 2.38], [0.64, 8.09, 7.99], [0.25, 1.83, 5.12], [2.89, 0.73, 5.07], [6.67, 4.96, 5.49], [3.67, 1.75, 7.76], [1.48, 4.92, 1.81], [7.05, 8.44, 2.65], [7.15, 2.97, 6.39], [3.8, 5.05, 3.46], [0.44, 2.35, 7.74], [2.77, 5.66, 1.61], [8.38, 0.08, 2.19], [4.33, 8.06, 7.79], [7.82, 5.57, 1.0], [1.8, 0.31, 0.05], [6.13, 7.57, 5.93]]}}, "density": {"method": "It's an input.", "g_per_cm3": 3.27}, "pressure": {"method": "The static pressure at that density, in r²SCAN+rVV10 by our DFT code.", "known_error": "It was within 1.5 GPa of VASP's in 19 films. It depends on the quench, and isn't a prediction of a deposited film's stress.", "caution": "Some of these results are doubtful; see the notes after them.", "gpa": 29.2, "notes_on_the_results": {"caution": ["At this density the quenched network is strongly compressed, so the values below aren't those of a film that is free of stress."]}}, "thermal_conductivity": {"method": "Calculated by the harmonic theory of Allen and Feldman, in r²SCAN+rVV10 without spin, by our plane-wave PAW DFT code. That relaxed the cell's atoms again at its volume, to 0.003 eV/Å, and found its force constants by perturbation theory, at 500 eV and the k-point (¼, ¼, ¼). They were interpolated to 4×4×4 wavevectors. The long-ranged forces of the Born charges are left out in this cell, where the filled and empty levels at that k-point, which may be a defect's, lie within 0.5 eV, and the levels there are smeared by 0.05 eV. A mode's diffusivity sums its couplings to the others by the heat flux, and we gave that sum's delta function a Gaussian's standard deviation of 2.9 meV, which is four spacings of the lower half of the modes. The modes have Bose–Einstein statistics, and the structure is frozen at every temperature. Anharmonicity, the long free paths of sound waves, any electrons' heat and a film's interfaces are left out.", "known_error": "It failed its check, and can read far too low. For 17 films of silicon nitride, silicon and carbon at room temperature, it gave a median 0.7 of the measured value, and 0.4 to 1.0 for eight in ten. It told them apart no better than one constant does. Hydrogenated silicon came out at a third of the measured value, and a bulk diamond-like carbon at under a tenth. Three carbon films read 0.8 to 1.5 at room temperature, and 0.4 to 0.9 at 100 K.", "cautions": ["Some of these results are doubtful; see the notes after them."], "at_300_k_w_per_m_k": 2.39, "along_x_y_and_z_at_300_k_w_per_m_k": [2.45, 2.57, 2.14], "by_temperature_w_per_m_k": {"100 K": 0.481, "150 K": 0.97, "200 K": 1.49, "250 K": 1.97, "300 K": 2.39, "400 K": 3.02, "500 K": 3.43, "600 K": 3.71}, "notes_on_the_results": {"cautions": ["In this cell, halving or doubling the Gaussian changes the value at 300 K by 18%.", "In this cell, halving or doubling the Gaussian changes the value at 100 K by 53%."]}}, "run_times": ["r²SCAN+rVV10 relaxation, perturbation theory and Allen–Feldman sums in our DFT code (104 atoms): 276 s on 16 vCPUs (AMD EPYC)."]}